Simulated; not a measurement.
{"formula": "UOs2", "space_group": "Fd-3m", "property": "orbital make-up of the electronic states", "method": {"name": "r²SCAN, with Löwdin's projections of the states", "program": "our DFT code", "known_error": "In our tests on 61 crystals, our DFT code and VASP agreed within 0.05 eV on a centre and 1 point on a share nine times in ten, but another choice of orbitals often changes a share by 10 to 60% of itself, and typically moves a centre by 0.1 eV, or by 0.3 for an early metal's d and 0.7 for a metal's p."}, "notes": ["Our DFT code projects the states on free atoms' orbitals, made orthogonal by Löwdin's method, and our own script averages over energy, so counts and shares are approximate.", "A shell's centre is the mean energy of the middle 80% of its filled states, over all its element's atoms, and its marks are the means around their 10% and 90% points. Its count includes its share of the bonds, so a formally empty shell has one too.", "Energies are from the Fermi level, and states are counted down to −12 eV, or −17 for U 6d. A shell may have gaps between its marks, so its centre is a mean and needn't be a level. Weight in a distant band can pull a mark far out, and the centre too.", "In reality the 5f states of U are much changed by spin–orbit coupling and by correlation, which are left out, so their figures are only a rough guide.", "Densities of states are of both spins, and are converged to about 5%, except beside narrow peaks and in dips. Those at the Fermi level are averaged over about 0.1 eV, so beside a steep edge they take in its tail.", "The rest of the states lies in shells that aren't named, such as most elements' outer s, or in no orbital, as between the atoms. Most metals' empty p shells aren't projected on, so their neighbours' counts and shares take in part of that weight.", "The d shell of U is wide enough to take in part of the neighbours' states, so its weight in the filled states and at the Fermi level can be too high.", "These states are calculated without spin–orbit coupling, which would split Os 5d.", "The remaining notes are on the crystal's structure and ground state.", "A real form can lie above another if it is made at high pressure or temperature. DFT can also misrank two forms, as r²SCAN puts rutile above anatase, and hcp Co above bcc.", "A partly filled 5f shell has several states in r²SCAN, and a calculation can end in one that is up to 0.1 eV per atom above the lowest, with another gap and another ranking of the magnetic orders. In our tests, r²SCAN's volumes for metals with moments on uranium ran from 4% too small to 7% too large.", "DFT can miss strong correlation in the 5f bands of uranium, so the real states at the Fermi level may be quite different.", "r²SCAN can give a metal moments that are too large, or that the real one lacks, and can choose the wrong order."], "caution": "The crystal's structure or ground state is in some doubt; see the notes after the results.", "structure": {"origin_choice": 2, "cell": {"a": 7.522}, "sites": [["U", "8a", 0.125, 0.125, 0.125], ["Os", "16d", 0.5, 0.5, 0.5]], "relaxed_in": "r²SCAN", "starting_structure": "a measured one from the Crystallography Open Database"}, "values": {"filled_shells": {"U 6d": {"electrons_per_atom": 2.9, "centre_eV": -3.24, "lower_mark_eV": -5.9, "upper_mark_eV": -0.8}, "U 5f": {"electrons_per_atom": 2.9, "centre_eV": -0.93, "lower_mark_eV": -3.1, "upper_mark_eV": -0.2}, "Os 5d": {"electrons_per_atom": 6.8, "centre_eV": -3.15, "lower_mark_eV": -5.5, "upper_mark_eV": -0.8}}, "states_at_the_fermi_level_per_eV_per_atom": 1.27, "mean_states_per_eV_per_atom_in_ranges_from_the_fermi_level": {"−1.5 to 0 eV": 1.36, "−0.3 to 0 eV": 1.18, "0 to 0.3 eV": 1.59, "0 to 1.5 eV": 1.73}, "shares_at_the_fermi_level_percent": {"U 5f": 47, "Os 5d": 37, "U 6d": 11, "the rest": 6}, "states_at_the_fermi_level_per_eV_per_atom_of_its_element": {"U 6d": 0.43, "U 5f": 1.78, "Os 5d": 0.7}}, "ground_state": {"method": "r²SCAN", "program": "our DFT code", "energy_above_hull_meV_per_atom": 42, "magnetic_order": "ferromagnetic"}, "notes_on_the_results": {"notes": ["Within 1.5 eV of the Fermi level the density of states, per eV and atom and averaged over about 0.1 eV, is highest (2.18) at −0.85 eV. Within 1.5 eV of the Fermi level it is lowest (0.85) at −1.45 eV.", "The remaining notes are on the crystal's structure and ground state.", "Another structure of this formula, one from the Materials Project in space group P6_3/mmc, lies 15 meV per atom below the crystal.", "The ground state's moments on uranium are the spins alone, without the orbital moments that spin–orbit coupling brings. The real moments on uranium, and their order, may be quite different, and in many such metals they vanish."]}, "run_times": {"this_property": ["Our DFT code, r²SCAN single point with density of states (6 atoms, 8×8×8 k-mesh, 15×15×15 k-mesh for the density of states, spin-polarised): 52 s on 4 vCPUs (AMD EPYC)."]}}